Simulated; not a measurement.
{"formula": "SrRh6SiAs3", "space_group": "P-6m2", "property": "relaxed structure and formation energy", "method": {"name": "r²SCAN", "program": "dft", "known_error": "On compounds other than oxides and halides in our tests, it missed measured formation enthalpies by 0.06 eV per atom and volumes by 1.6% on average. Its competing phases and elements may have used any of our builds. Put on one zero, their energies agreed within 0.13 meV per atom in nine of ten, but about one magnetic run in fifty ended in another state."}, "notes": ["A learned potential took the relaxation's first steps, and DFT finished it. No distortion of lower symmetry was looked for, except any that an order of spins or orbitals brings, so the crystal may be unstable against one.", "The hull is built from a list of measured and predicted phases of these elements, in the same method. Most of those were relaxed by a learned potential and then loosely by DFT, which in a few left the potential's cell as it was.", "In our tests the cohesive energies of 22 transition metals missed by 0.4 eV per atom on average, and a compound carries its elements' errors in proportion.", "The states at the Fermi level are averaged over about 0.1 eV.", "A label such as Rh1 counts that element's sites, in the structure's order.", "Our list of phases has no other structure of this formula, so none was compared."], "structure": {"cell": {"a": 7.194, "c": 3.801}, "sites": [["Sr", "1a", 0, 0, 0], ["Rh", "3j", 0.5324, 0.4676, 0], ["Rh", "3k", 0.2051, 0.7949, 0.5], ["Si", "1c", "1/3", "2/3", 0], ["As", "3k", 0.8085, 0.1915, 0.5]], "relaxed_in": "r²SCAN", "before_relaxation": {"source": "a calculated one from the Open Quantum Materials Database", "space_group": "P-6m2", "cell": {"a": 7.249, "c": 3.842}, "sites": [["Sr", "1a", 0, 0, 0], ["Rh", "3j", 0.5326, 0.4674, 0], ["Rh", "3k", 0.2048, 0.7952, 0.5], ["Si", "1c", "1/3", "2/3", 0], ["As", "3k", 0.8082, 0.1918, 0.5]]}}, "values": {"formation_energy_eV_per_atom": -0.79, "energy_above_hull_meV_per_atom": 0, "cohesive_energy_eV_per_atom": 5.13, "band_gap_eV": 0.0, "states_at_fermi_level_per_eV_per_atom": 0.43, "unenhanced_sommerfeld_coefficient_mJ_per_K2_per_mol_of_atoms": 1.01, "density_g_per_cm3": 9.34, "volume_Å3_per_atom": 15.49, "magnetic_order": "none", "dimensions_of_bonding": 3, "is_polar": false, "nearest_neighbours_Å": {"Rh–As": 2.48, "Rh–Si": 2.48, "Sr–As": 3.05}, "neighbours": {"Sr": "6 As at 3.05 Å and 6 Rh at 3.18 Å [SrAs₆ trigonal prism]", "Rh1": "1 Si at 2.48 Å, 4 As at 2.56 Å and 6 Rh (4 at 2.89 and 2 at 2.90 Å)", "Rh2": "2 As at 2.48 Å, 2 Si at 2.48 Å, 6 Rh (2 at 2.77 and 4 at 2.89 Å) and 2 Sr at 3.18 Å", "Si": "9 Rh at 2.48 Å [tricapped trigonal prism]", "As": "6 Rh (2 at 2.48 and 4 at 2.56 Å) and 2 Sr at 3.05 Å"}, "shortest_distances_of_other_pairs_Å": {"Sr–Sr": 3.8, "Si–Si": 3.8}, "lowest_mixture_of_other_formulas": [{"formula": "Sr6Rh30As19", "space_group": "P3", "share_of_atoms": 0.625, "formation_energy_eV_per_atom": -0.72, "structure_is_from": "the Materials Project"}, {"formula": "Rh3Si2", "space_group": "P-3m1", "share_of_atoms": 0.227, "formation_energy_eV_per_atom": -0.858, "structure_is_from": "the Materials Project"}, {"formula": "SrRh4As3", "space_group": "P4/mmm", "share_of_atoms": 0.091, "formation_energy_eV_per_atom": -0.758, "structure_is_from": "Alexandria"}, {"formula": "SrRh2As2", "space_group": "I4/mmm", "share_of_atoms": 0.057, "formation_energy_eV_per_atom": -0.89, "structure_is_from": "the Materials Project"}], "energy_above_that_mixture_meV_per_atom": -25}, "notes_on_the_results": {"notes": ["Through its 6 As, Sr shares faces with 2 Sr, edges with 12 Rh, and corners with 12 Rh. Through its 4 As, Rh1 shares edges with 2 Sr and 4 Rh, and corners with 4 Sr and 12 Rh (Rh–As–Rh 70 to 137°). Through its 2 As, Rh2 shares edges with 2 Sr, and corners with 10 Rh (Rh–As–Rh 70 to 132°). That count leaves out Si.", "The formation energy is relative to fcc Sr (ferromagnetic in r²SCAN, unlike the real metal; the moments lower that metal by about 8 meV per Sr atom), fcc Rh, diamond Si and black As (not its usual form).", "The relaxed crystal is itself among the listed phases, one from OQMD.", "No lower state came from starting with parallel spins."]}, "run_times": {"relaxation_and_ground_state": ["The learned potential PET-MAD, first guess at the structure, which DFT may not use (11 atoms): 11 s on 4 vCPUs (Intel Xeon).", "r²SCAN single point, 5 runs (11 atoms): from 8 s (225 k-points, light settings) to 35 s (637 k-points) on 4 vCPUs (AMD EPYC), summing to 1.8 min.", "r²SCAN relaxation, 2 runs (11 atoms): 10 s (637 k-points, 3 steps) and 11 s (270 k-points, 5 steps) on 16 vCPUs (AMD EPYC).", "r²SCAN single point with band energies (11 atoms, 360 k-points, bands at 128 k-points): 16 s on 16 vCPUs (AMD EPYC).", "Together these used 18 vCPU-minutes."]}}